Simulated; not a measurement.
{"formula": "VCrCoSi", "space_group": "F-43m", "property": "band gap", "method": {"name": "HSE06, without phonons or spin–orbit coupling, but for the values that name the coupling", "program": "dft", "known_error": "In our tests on eight compounds of Cr, Fe, Co or Ni without moments, HSE06's gap was always wider than the measured one, by 0.5 to 2.3 eV, about as much as it lay above plain r²SCAN's."}, "notes": ["The change that spin–orbit coupling makes to the gap is from HSE06 made self-consistent with it.", "The remaining notes are on the crystal's structure and ground state.", "r²SCAN puts the magnetic metals Cr, Fe and Co too low in energy beside many of their compounds, so one that has been made can seem unstable, most of all where that element is among its competing phases."], "caution": "The crystal's structure or ground state is in some doubt; see the notes after the results.", "structure": {"cell": {"a": 5.644}, "sites": [["V", "4a", 0, 0, 0], ["Cr", "4c", 0.25, 0.25, 0.25], ["Co", "4d", 0.75, 0.75, 0.75], ["Si", "4b", 0.5, 0.5, 0.5]], "relaxed_in": "r²SCAN", "starting_structure": "a calculated one from the Open Quantum Materials Database"}, "values": {"band_gap_eV": 1.0, "gap_type": "indirect", "valence_top_at": "Γ", "conduction_bottom_at": "X", "least_direct_gap_eV": 1.4, "least_direct_gap_at": "X", "band_gap_with_spin_orbit_eV": 0.95, "least_direct_gap_with_spin_orbit_eV": 1.39}, "ground_state": {"method": "r²SCAN", "program": "dft", "energy_above_hull_meV_per_atom": 88, "band_gap_eV": 0.0, "magnetic_order": "none"}, "notes_on_the_results": {"notes": ["The structure was relaxed as a metal's, since r²SCAN leaves it no gap.", "The remaining notes are on the crystal's structure and ground state.", "The ground state's bands, in r²SCAN, touch or overlap only slightly, and that functional can close a real gap."]}, "run_times": {"this_property": ["HSE06 single point with band energies (4 atoms, 7×7×7 k-mesh, bands at 2 k-points): 7 s on 16 vCPUs (AMD EPYC).", "r²SCAN+SOC single point with band energies (4 atoms, 9×9×9 k-mesh, with a search for the band edges over many further k-points): 7 s on 4 vCPUs (AMD EPYC).", "HSE06+SOC single point with band energies (4 atoms, 7×7×7 k-mesh, bands at 1 k-point): 36 s on 16 vCPUs (AMD EPYC).", "Together these used 12 vCPU-minutes."]}}